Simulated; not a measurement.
{"formula": "Ti3Rh2In3", "space_group": "P-62m", "property": "orbital make-up of the electronic states", "method": {"name": "r²SCAN, with Löwdin's projections of the states", "program": "our DFT code", "known_error": "In our tests on 61 crystals, our DFT code and VASP agreed within 0.05 eV on a centre and 1 point on a share nine times in ten, but another choice of orbitals often changes a share by 10 to 60% of itself, and typically moves a centre by 0.1 eV, or by 0.3 for an early metal's d and 0.7 for a metal's p."}, "notes": ["Our DFT code projects the states on free atoms' orbitals, made orthogonal by Löwdin's method, and our own script averages over energy, so counts and shares are approximate.", "A shell's centre is the mean energy of the middle 80% of its filled states, over all its element's atoms, and its marks are the means around their 10% and 90% points. Its count includes its share of the bonds, so a formally empty shell has one too.", "Energies are from the Fermi level, and states are counted down to −12 eV, or −17 for Ti 3d, In 5s and In 5p. A shell may have gaps between its marks, so its centre is a mean and needn't be a level. Weight in a distant band can pull a mark far out, and the centre too.", "Densities of states are of both spins, and are converged to about 5%, except beside narrow peaks and in dips. Those at the Fermi level are averaged over about 0.1 eV, so beside a steep edge they take in its tail.", "The rest of the states lies in shells that aren't named, such as most elements' outer s, or in no orbital, as between the atoms. Most metals' empty p shells aren't projected on, so their neighbours' counts and shares take in part of that weight.", "These states are calculated without spin–orbit coupling, which would split In 5p."], "structure": {"cell": {"a": 7.277, "c": 3.07}, "sites": [["Ti", "3f", 0.4189, 0, 0], ["Rh", "2d", "1/3", "2/3", 0.5], ["In", "3g", 0.7634, 0, 0.5]], "relaxed_in": "r²SCAN", "starting_structure": "a calculated one from the Materials Project"}, "values": {"filled_shells": {"Ti 3d": {"electrons_per_atom": 2.8, "centre_eV": -2.09, "lower_mark_eV": -4.6, "upper_mark_eV": -0.4}, "Rh 4d": {"electrons_per_atom": 8.3, "centre_eV": -3.25, "lower_mark_eV": -4.4, "upper_mark_eV": -1.9}, "In 5s": {"electrons_per_atom": 1.1, "centre_eV": -6.33, "lower_mark_eV": -9.1, "upper_mark_eV": -2.2}, "In 5p": {"electrons_per_atom": 2.4, "centre_eV": -3.3, "lower_mark_eV": -7.1, "upper_mark_eV": -0.7}}, "states_at_the_fermi_level_per_eV_per_atom": 0.41, "mean_states_per_eV_per_atom_in_ranges_from_the_fermi_level": {"−1.5 to 0 eV": 0.58, "−0.3 to 0 eV": 0.33, "0 to 0.3 eV": 0.69, "0 to 1.5 eV": 1.2}, "shares_at_the_fermi_level_percent": {"Ti 3d": 62, "Rh 4d": 19, "In 5p": 13, "In 5s": 2, "the rest": 4}, "states_at_the_fermi_level_per_eV_per_atom_of_its_element": {"Ti 3d": 0.67, "Rh 4d": 0.31, "In 5s": 0.023, "In 5p": 0.14}}, "ground_state": {"method": "r²SCAN", "program": "our DFT code", "energy_above_hull_meV_per_atom": 0, "magnetic_order": "none"}, "notes_on_the_results": {"notes": ["Within 1.5 eV of the Fermi level the density of states, per eV and atom and averaged over about 0.1 eV, is highest (1.93) at +1.30 eV. Within 1.5 eV of the Fermi level it is lowest (0.29) at −0.10 eV."]}, "run_times": {"this_property": ["Our DFT code, r²SCAN single point with density of states (8 atoms, 432 k-points, 2,541-point k-mesh for the density of states): 38 s on 4 vCPUs (AMD EPYC)."]}}